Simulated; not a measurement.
{"formula": "La2MgAu3Zn4", "space_group": "P-4m2", "property": "optical response and colour of a metal", "method": {"name": "r²SCAN", "program": "dft", "known_error": "In our tests on 21 metals, its reflectance near 633 nm missed the measured one by 4 percentage points in the median, but by 19 to 28 in copper, TiN and AuAl₂, and in an earlier test by 38 in VN."}, "notes": ["The spectrum is that of independent particles, without local fields or spin–orbit coupling. The free electrons' damping isn't calculated, but taken as 0.1 eV. The transitions between bands are smeared by 0.1 eV, and their lifetimes, which would smooth peaks and dips, are left out.", "A reflectance is a flat surface's at normal incidence, and the colour is that of its mirror reflection in daylight. They and ε are means over polarisations. The film is free-standing and has that mean ε, and the sunlight is AM1.5G. The sphere is far smaller than the wavelength, and a value for a range is a mean over photon energy.", "r²SCAN puts the filled d bands of Au too high, so any transitions from them begin too low, in a true metal by some tenths of an eV. r²SCAN misplaces the f levels of La, so the transitions from or to them are unreliable.", "The lowest plasmon is taken as the first energy at which ε₁ rises through zero with an ε₂ under 2, or under 5 if that zero is sharp. The strongest peak of energy loss can lie far higher. Over 8 eV ε₁ often grazes zero, so the plasmon can be many eV wide, and another zero could have counted. Its energy hasn't been tested against measurement."], "structure": {"cell": {"a": 4.221, "c": 11.734}, "sites": [["La", "2g", 0, 0.5, 0.2598], ["Mg", "1a", 0, 0, 0], ["Au", "1b", 0.5, 0.5, 0], ["Au", "2g", 0, 0.5, 0.6354], ["Zn", "1c", 0.5, 0.5, 0.5], ["Zn", "1d", 0, 0, 0.5], ["Zn", "2g", 0, 0.5, 0.8575]], "relaxed_in": "r²SCAN", "starting_structure": "a calculated one from the Alexandria database"}, "values": {"unscreened_plasma_energy_of_free_electrons_eV": 5.09, "least_unscreened_plasma_energy_over_polarisations_eV": 4.05, "polarisation_of_plasmon_and_onset": "across c", "lowest_plasmon_eV": 11.44, "interband_onset_eV": null, "reflectance_percent": {"450 nm": 48, "550 nm": 59, "633 nm": 63, "650 nm": 65}, "permittivity_at_633_nm": {"ε1": -8.1, "ε2": 13}, "interband_ε2": {"0.5 eV": 88, "0.75 eV": 47, "1 eV": 28, "1.25 eV": 19, "1.5 eV": 15, "2 eV": 12, "3 eV": 8.4, "5 eV": 6.7}, "plasmonic_quality_−ε1/ε2_at_633_nm": 0.63, "colour_CIELAB": {"L*": 82, "a*": -2, "b*": 10, "C*": 10}, "sunlight_absorbed_by_an_opaque_piece_percent": 33, "daylight_through_a_10_nm_film_percent": 34, "width_of_hyperbolic_range_eV": 0.0, "absorption_of_a_small_sphere_in_water_um2_per_um3": {"400 to 700 nm": 26, "700 to 1350 nm": 5.2}, "mean_interband_ε2_from_800_to_2500_nm": 35}, "ground_state": {"method": "r²SCAN", "program": "dft", "energy_above_hull_meV_per_atom": 45, "magnetic_order": "none"}, "notes_on_the_results": {"notes": ["The free electrons' plasma energy is 5.09 eV (5.5 across c and 4.1 along c). The plasmon is given for light polarised across c, where the crystal conducts best. That polarisation's ε₁ first rises through zero at 4.48 eV, but with an ε₂ of 5.5 that is too damped to count as a plasmon. The lowest zero that is sharp, or has little loss, is the plasmon at 11.44 eV.", "For light polarised across c, the ε₂ of the transitions between bands is already over 1 at 0.3 eV, the lowest energy that is looked at, so no onset is given. A clear window, in which it stays under 1 just above the plasmon, is looked for only where the plasmon lies under 5 eV.", "At 633 nm, depending on the polarisation, it reflects 66% across c and 58% along c, a contrast of 9 points by the unrounded values.", "The absorption of a small sphere of it in water has no strong, clear peak between 0.5 and 5 eV, but rises to 69 μm² per μm³ by 5 eV. The sphere's plasmon needs ε₁ near −3.5 and a small ε₂.", "From 3.24 eV to 3.88 eV, ε₁ is negative for one polarisation and positive for another, and that is the widest of several such stretches. But to count as hyperbolic it has to be larger in size than ε₂ in both, and no such range is 0.05 eV wide. Within that stretch it comes nearest at 3.56 eV, where ε is −3.5 + 7.2i across c and 3.1 + 7.9i along c."]}, "run_times": {"this_property": ["r²SCAN single point with independent-particle optics (10 atoms, 300 k-points, 75-point k-mesh for the optics, 157 bands, k·p interpolation between the k-points): 86 s on 4 vCPUs (AMD EPYC)."]}}